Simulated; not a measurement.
{"formula": "Sr6TiO8", "space_group": "Fm-3m", "property": "point defect", "of": {"defect": "Nb on Ti's site"}, "method": {"name": "r²SCAN supercell at one k-point, searched from several starting structures in PBEsol, relaxed in VASP, given its energies by single points in our DFT code, corrected for its size, and set against HSE06's band edges", "program": "VASP 6.6.1 for the supercells' structures, with our DFT code for their energies, our DFT code for the band edges and the permittivity, and pydefect 0.10.1 for the correction", "known_error": "Twenty donors' levels were 0.15 eV from measured ones on average, but the seven deeper than 0.1 eV were 0.4 off and the worst 1.4; formation energies were 0.5 eV off for Schottky and Frenkel pairs, nearly all in halides, and a like calculation of neutral oxygen vacancies was 0.8 eV off. All those tests but the oxygen vacancies' had VASP's energies for the supercells, and not our DFT code's. The cells weren't relaxed again in our DFT code, which would usually change the energies only slightly."}, "notes": ["Charges from +1 to −1 were calculated, in a supercell of 60 atoms whose images lie 10.0 Å apart. There, at one mean-value k-point, away from Γ, VASP relaxed nine defect structures with PBEsol, and then, with r²SCAN, the best at each charge that the defect held. A relaxation stops, often at its first step in the second functional, once it is predicted to gain under 4 meV more in the first or 8 meV in the second, and that gain is counted. One that runs out of steps may have up to 50 meV left. The size correction (after Kumagai and Oba) uses a static permittivity of 21.", "Only the nearest neighbours are listed, so longer bonds may be left out. In such a compound of Ti, HSE06's gap may be too wide as well as too narrow, and the levels' depths err with it. The edges' error also passes into the formation energies of charged states, and of those with a shallow or localised carrier.", "The remaining notes are on the crystal's structure and ground state.", "In a wide-gap oxide of Ti, V, Nb, Ta, Mo or W, the gap in r²SCAN is typically 0 to 15% below the measured edge of absorption, by our tests."], "caution": "Some of these results are doubtful; see the notes after them.", "structure": {"cell": {"a": 10.024}, "sites": [["Sr", "24d", 0, 0.25, 0.25], ["Ti", "4a", 0, 0, 0], ["O", "8c", 0.25, 0.25, 0.25], ["O", "24e", 0.203, 0, 0]], "relaxed_in": "r²SCAN", "starting_structure": "a guess, made by putting other elements into a structure that a learned potential had relaxed, and scaling its cell"}, "values": {"host_band_gap_eV": 4.75, "stable_charges": [1, 0], "further_charges_may_be_stable": true, "transition_levels": [{"charges": "+1/0", "above_valence_band_eV": null, "below_conduction_band_eV": null}], "formation_energy_with_fermi_level_at_valence_band_top_eV": {"+1": -4.56, "0": null}, "formation_energy_with_fermi_level_in_mid_gap_eV": -2.19, "growth_for_these_energies": {"favours_the_defect": "most", "chemical_potentials_from_elements_at_0_K_eV": {"Nb": 0.0, "Ti": -1.9}, "in_equilibrium_with": ["the phases into which the crystal would decompose, in its place", "elemental Nb", "solid SrO from the Materials Project", "solid Sr₂TiO₄ from the Materials Project", "solid Sr₆Nb₂O₁₁ from Alexandria"]}, "unpaired_electrons": {"+1": 0, "0": 1}}, "ground_state": {"method": "r²SCAN", "program": "our DFT code", "energy_above_hull_meV_per_atom": 74, "magnetic_order": "none"}, "notes_on_the_results": {"notes": ["Aligned by the mean electrostatic potential, HSE06's valence-band top lies 0.73 eV below r²SCAN's, and its conduction-band bottom 0.30 eV above r²SCAN's, whose gap is 3.71 eV with the supercell's settings. Unless it is said below, a deep level stays put while those edges move, so its depth changes by that edge's shift.", "The formation energies and levels are from single points in our DFT code with r²SCAN, at the same k-point, on the structures that VASP relaxed: the perfect cell's and the defect's at charges of +1 and 0, and also as the trapped electron distorts it. The elements' energies are our DFT code's too, as the chemical potentials are. The structures, the spins, the orbitals that decide which states count and the relaxation that follows a capture are VASP's. So are r²SCAN's own gap and band edges above.", "It isn't known whether the defect can turn negative.", "At a charge of +1, it has 6 O at 2.04 Å, where Ti had 6 O at 2.04 Å. At a charge of 0 the defect has the localised electron. 77% of its orbital is on one Nb. The Nb's 6 bonds to O, of 2.04 Å, lengthen by between 0.00 and 0.13 Å.", "These energies put the crystal 74 meV per atom above its competing phases of other formulas, so it is taken as level with them, which narrows the chemical potentials' range or fixes them.", "The following capture's numbers are only for information, and aren't settled, since the energy of one of its two charges isn't. At a charge of 0 the defect can capture a hole from the valence-band top, which frees 3.83 eV. The atoms then move, by 1.6 amu^½ Å in mass-weighted distance, and give 1.12 eV to phonons, so the emission peaks at 2.71 eV. Of that relaxation, 0.42 eV is the correction for the cell's size, mostly for the ions' polarisation beyond it. The motion and its forces are only those within the cell. By the forces that set off that motion, the phonons' mean energy is 62 meV, and so the Huang–Rhys factor is 18. That makes the band 0.62 eV wide at half its height in the cold, and 0.68 eV at 300 K. The two states' parabolas cross 1.6 eV up, which is the classical barrier to capture without light. Any error in HSE06's gap passes into these energies.", "Where Nb has a partly filled d or f shell, its levels are less sure, since r²SCAN misplaces such a shell. At a charge of −1 the extra electrons spread widely from each of the search's usual starting structures that settled in PBEsol, whose conduction band lies too low. So three distorted starting structures were relaxed again at a k-point where that band lies 0.18 eV higher. None gave a settled structure with those electrons localised in the gap. A DX centre isn't ruled out.", "At a charge of 0 the electron settles deeply on Nb, whose empty d levels r²SCAN may put far too low, so that charge's energy and levels aren't settled.", "These numbers aren't settled, and are only for information. With the Fermi level at the valence-band top, the formation energy came out at −0.73 eV at a charge of 0. A localised carrier's energy is from an orbital of the distorted cell without it, and moves with its band edge from r²SCAN to HSE06. Counted from the valence-band top, the runs put the level (+1/0) at 3.83 eV.", "O₂ is taken as no richer than at 1000 K and 1 bar, and all else is at 0 K. With the Fermi level less than 4.56 eV above the valence-band top its energy is below zero, so it would form until it had pushed the Fermi level back. No growth is in equilibrium with so unstable a crystal. Its own atoms' chemical potentials are on average 0.07 eV higher than those that are used, and one element's may be many times that, which would shift the formation energies, but not the levels."]}, "run_times": {"this_property": ["Our DFT code, r²SCAN single point (15 atoms, 4×4×4 k-mesh): 6 s on 4 vCPUs (AMD EPYC).", "Our DFT code, HSE06 single point with band energies (15 atoms, 3×3×3 k-mesh, bands at 1 k-point): 20 s on 16 vCPUs (AMD EPYC).", "Our DFT code, r²SCAN single point with band energies (15 atoms, 4×4×4 k-mesh, bands at 4 k-points): 7 s on 4 vCPUs (AMD EPYC).", "Our DFT code, r²SCAN DFPT Γ-point phonons, permittivity and Born charges with their ground state (15 atoms, 4×4×4 k-mesh, further k-points of its own for the field's response): 46 s on 16 vCPUs (AMD EPYC).", "pydefect, finite-size charge corrections, 13 runs: 2 to 3 s each on 4 vCPUs (AMD EPYC), summing to 33 s.", "Our DFT code, r²SCAN single point, 4 runs (60 atoms, 1 k-point): from 22 s to 2.2 min (spin-polarised) on 4 vCPUs (Intel Xeon), summing to 4.2 min.", "Our DFT code, r²SCAN single point with band energies (15 atoms, 4×4×4 k-mesh, bands at 14 k-points): 20 s on 4 vCPUs (Intel Xeon).", "Its runs, timed or not, include those on the perfect crystal, and any on an element, but not those behind its hull of competing phases."]}}